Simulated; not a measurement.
{"formula": "Sc2Pt2In", "space_group": "Immm", "property": "electric field gradients and quadrupole couplings", "method": {"name": "r²SCAN", "program": "dft", "known_error": "These runs use's own PAW data, which differ from the ground state's."}, "notes": ["The gradients are for atoms at rest. Vzz is the tensor's principal value of largest size. A coupling is the size of eQVzz/h, for the isotope's tabulated quadrupole moment Q (Stone, IAEA, INDC(NDS)-0833, 2021).", "Spin–orbit coupling is left out, which can move the gradients at and beside Pt and In. In our tests it moved some heavy elements' by next to nothing, and Bi's in Bi₂Se₃ by over half.", "We haven't compared a gradient at Pt with measurement, so the known error doesn't cover it."], "caution": "Some of these results are doubtful; see the notes after them.", "structure": {"cell": {"a": 4.514, "b": 5.64, "c": 7.583}, "sites": [["Sc", "4i", 0, 0, 0.3012], ["Pt", "4g", 0, 0.2701, 0], ["In", "2b", 0, 0.5, 0.5]], "relaxed_in": "r²SCAN", "starting_structure": "a guess, made by putting other elements into a known structure and scaling its cell"}, "values": {"sites": {"Sc": {"Vzz_1e21_V_per_m2": -1.06, "asymmetry": 0.51, "isotope": "45Sc", "quadrupole_coupling_size_MHz": 5.66, "highest_NQR_line_MHz": 1.18}, "Pt": {"Vzz_1e21_V_per_m2": 28.6, "asymmetry": 0.11, "Vzz_axis": "along c"}, "In": {"Vzz_1e21_V_per_m2": 22.3, "asymmetry": 0.45, "isotope": "115In", "quadrupole_coupling_size_MHz": 417, "highest_NQR_line_MHz": 68.3}}}, "ground_state": {"method": "r²SCAN", "program": "dft", "energy_above_hull_meV_per_atom": 77, "magnetic_order": "none"}, "notes_on_the_results": {"notes": ["By Löwdin's projections in the DFT code, Pt's d orbitals hold 9.00 electrons, and dxy + dx²−y² − (dxz + dyz)/2 − dz² is −0.04, with z along the axis of Vzz. These counts move charge from anions to cations, so they compare only between sites with like neighbours, and to about 0.03 electron. A positive imbalance makes Vzz more positive, but uneven p orbitals, which aren't counted, often outweigh it.", "The gradient at Pt is what is left of large parts that cancel.", "At Sc and In, a coarser mesh of k-points may change the gradient by up to a quarter, or by 0.04 × 10²¹ V/m² where it is small.", "The remaining notes are on the crystal's structure and ground state.", "Another structure of this formula, one built by analogy with a form of Sc₂Ni₂In, in space group P4/mbm, lies 76 meV per atom below the crystal."]}, "run_times": {"this_property": ["r²SCAN single point with electric field gradients (5 atoms, 4,320 k-points): 1.7 min on 4 vCPUs (Intel Xeon).", "r²SCAN single point with electric field gradients on a coarser k-mesh as a check (5 atoms, 2,025 k-points): 28 s on 4 vCPUs (Intel Xeon).", "r²SCAN single point (5 atoms, 1,152 k-points): 22 s on 4 vCPUs (Intel Xeon).", "Together these used 10 vCPU-minutes."]}}